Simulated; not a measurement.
{"defect": "In in place of Si", "passivant": "H", "place": "3.4 Å into the Si₀.₇₅Ge₀.₂₅ from interface 1, the (001) interface of Si₀.₇₅Ge₀.₂₅ under Si", "stack": "Si₀.₇₅Ge₀.₂₅ on Si(001)", "series": ["H beside an impurity on one Si site of Si₀.₇₅Ge₀.₂₅ (at Si97) in a stack of Si₀.₇₅Ge₀.₂₅ on Si(001), by the impurity"], "model": "The clean cell has 240 atoms and is 12.2 × 12.2 Å in the plane. It repeats 17 Å of Si₀.₇₅Ge₀.₂₅ and 16 Å of Si, with no vacuum. The cell is a coherent (001) superlattice of 17 Å of Si₀.₇₅Ge₀.₂₅ and 16 Å of Si, with Si's r²SCAN lattice constant in the plane (a = 5.444 Å). The Si₀.₇₅Ge₀.₂₅ is compressed by 0.9%. The alloy is quasi-random, with nearly its mean composition in each plane, and its band edges are those of a small cell that was chosen to match larger random ones'. It was built from the ideal lattices, and r²SCAN relaxed its atoms and, with the alloy ordered, its period.", "method": "Plane-wave PAW DFT in our DFT code, with waves that fade out about a cutoff of 510 eV and end at 561, the one k-point (¼, ¼, ¼) and 0.01 eV of Gaussian smearing. The meta-GGA r²SCAN and the screened hybrid HSE06 each relaxed all the atoms, at a fixed lattice. The learned potential PET-MAD, which knows no charge, relaxed 46 starts of the bare defect and 74 with the passivant, and proposed their forms. Rough neutral single points, and then the relaxed states' orbitals, suggested which charges could be stable with the Fermi level between about -0.3 and 1.1 eV on HSE06's scale below. No charge past ±4 was tried, nor past ±2 in a cell that differs from the clean one only by an O atom or an added H. r²SCAN relaxed the likeliest forms, and any that were built by rule, with the charge +1, 0 or −1 when bare and +2, +1, 0, −1 or −2 with the passivant. In each charge that the bare defect or the passivated one held, it also relaxed any new form among the lowest two that another learned potential found from those forms and 32 or more distortions. For the bare and the passivated defect that search had two rounds, whose starts and forms are counted together, repeats included. The second had more and other distortions, and handed up to twice as many forms to r²SCAN. HSE06 relaxed the lowest of them, and further starts. Each charge's lowest state was then solved again with a free spin and a search for lower electronic states. A charge counts only if it stays at the defect, and its periodic images are removed by this study's own solution of Komsa and Pasquarello's model for layered dielectrics. The single points are only of the charges that HSE06 holds. So small a cell can't show a shallow level. A layer's band edges are calculated apart, in the same functional on a k-mesh, and lined up by the potential at its inner atoms. They are the bulk material's, and lack a thin layer's confinement, though a monolayer's are those of the lone sheet. A crystal's have r²SCAN's shift from spin–orbit coupling, which nothing else has, and a glass's lie in the tails of its bands. No energy has vibrations or temperature.", "known_errors": "Against 10 measured activation energies of H₂'s reaction with dangling bonds and of the H's loss, with zero-point terms, HSE06 was 0.35 eV off on average (16% of their size). That missed our marks, but beat predicting no change between like cases. The others' mean misses were: HISS 0.36 eV (17%), r²SCAN 0.39 eV (18%). At the Si and Ge of a channel, its barriers counted from H₂ in the gas were on average 0.33 eV too low (21%), and its energies to free an H atom 0.48 eV too high (18%). Some of the measured barriers count from H₂ dissolved in the oxide, which could move that first error by 0.1 eV (6%) either way. Those are all in Si, SiGe, SiC or SiO₂, and no other material's, passivant's or step's energy was checked. r²SCAN's anharmonic X–H stretches were on average 2.6% from 12 measured ones, some of them on free surfaces. That failed our check, as it did no better between like cases than predicting no change. Against 10 measured levels of dangling bonds at Si and SiC under SiO₂, HSE06 was 0.58 eV off on average (28% of the gap). That failed our check, as it did no better between like cases than predicting no change. On Si its +1/0 levels were on average 0.31 eV too low (28%), and its 0/−1 levels 0.13 eV too high (12%). On SiC those of a C adatom over a second-layer C, which may not be the measured centre, were 2.01 eV too high (62%). Against 46 measured levels of main-group defects in bulk crystals, placed in the middle of such stacks' channels, HSE06 gave a value for 43, and was 0.13 eV off on average (7% of the gap). That missed our marks, but beat predicting no change between like cases. Against 24 measured levels of transition metals placed likewise, HSE06 was 0.18 eV off on average (13% of the gap). That passed our check. Against 7 measured valence offsets of heterojunctions, HSE06 was 0.12 eV off on average (23% of their size). That missed our marks, but beat predicting no change between like cases. HSE06's isotropic hyperfine couplings were a median of 22% from 9 measured ones. That missed our marks, but beat predicting no change between like cases. This stack's HSE06 barrier for holes from Si₀.₇₅Ge₀.₂₅ into Si, as a mean over its interfaces, is 0.04 eV (21%) over the median of 4 laboratories' measurements. A 4×4 k-mesh moved r²SCAN's formation energies of seven defects by up to 0.03 eV (about 1%) in a stack on Si that is 12 Å wide, and a Si vacancy's by 0.18 eV (about 5%) in one of 11 Å. The search for forms had one round unless the method says two, and it can miss a lower one, above all in a glass. After one round, a harder search put some charge over 0.1 eV lower in r²SCAN in 18 of 70 random defects, by 0.55 eV on average (19% of those formation energies) and up to 1.3. After two, a third round did so in 8 of 50 others, by 0.47 eV on average (23% of those formation energies) and up to 1.0. A state with fewer than two unpaired electrons had our DFT code's light search for lower electronic states, and its standard one lowered none of 180 such states. In 139 defects, VASP's r²SCAN levels on the same structures differed by 0.02 eV on average (0.8% of the first layer's HSE06 gap). In 73 cases drawn at random, a wider search from another seed found a passivated form over 0.1 eV lower in r²SCAN for 21, by up to 3.44 eV (74% of its binding energy). In 69 cases, VASP's r²SCAN binding energy on the same structures differed by 0.03 eV on average (0.5%).", "notes": ["In HSE06's charge −2 the passivant isn't bonded to In241, as it is in the rest. A level between the two sorts moves the passivant, which may have a barrier.", "The lone interstitial: In HSE06's charge +1 it brings the new bonds Si56–H241 and Si66–H241. In HSE06's charge −1 it brings the new bond Si62–H241.", "At a level outside the gap of Si₀.₇₅Ge₀.₂₅, one of the two charges would in time give its carrier to those bands. It stays at the defect here, since this thin cell's gap is wider or its own atoms hold it.", "Bare: In HSE06's charge 0 the unpaired carrier is diffuse, with 51% of its spin near the defect and at most 15% on any atom, and the level 0/−1 lies near or past a band edge. So that may be a shallow state which this small cell confines, and whose depth it can't give."], "conventions": "Edges, levels and orbitals count from each functional's own valence edge of Si₀.₇₅Ge₀.₂₅, where that layer comes nearest to the bare defect, though a lone interstitial inside that layer counts from the edge at its own place. A built-in field makes that edge vary with depth, which moves any energy that changes the charge. A binding energy is what it takes to remove the passivant, and a reaction energy is negative where passivation gives energy off. An energy at an edge or at mid-gap has the Fermi level there in Si₀.₇₅Ge₀.₂₅, and each defect in its lowest held charge. Atoms keep their numbers in the clean stack, added ones follow those, and z runs across the layers. Each near atom is at its periodic image nearest the defect, so a bond may cross the cell's edge. An IAO charge is an atom's charge in our DFT code's intrinsic atomic orbitals.", "band_edges_eV": {"HSE06": {"Si₀.₇₅Ge₀.₂₅": {"valence": 0.0, "conduction": 0.91}, "Si": {"valence": -0.26, "conduction": 0.87}}, "HISS": {"Si₀.₇₅Ge₀.₂₅": {"valence": 0.0, "conduction": 1.17}, "Si": {"valence": -0.28, "conduction": 1.13}}, "TASK": {"Si₀.₇₅Ge₀.₂₅": {"valence": 0.0, "conduction": 0.83}, "Si": {"valence": -0.25, "conduction": 0.76}}, "r²SCAN": {"Si₀.₇₅Ge₀.₂₅": {"valence": 0.0, "conduction": 0.57}, "Si": {"valence": -0.24, "conduction": 0.52}}, "G₀W₀ from HSE06, in the bulk crystal, on HSE06's scale, with no like correction to the defect's levels": {"known_error": "G₀W₀'s edges aren't shown to be better than the hybrids'. It has no vertex terms or vibrations, its gap of Si is 1.41 eV, or 26% over the 1.12 measured at room temperature, and a start from r²SCAN made seven crystals' gaps 6 to 15% narrower.", "Si₀.₇₅Ge₀.₂₅": {"valence": -0.55, "conduction": 0.62}, "Si": {"valence": -0.81, "conduction": 0.6}}}, "binding_energy_eV": {"against a free H atom": {"with both in charge 0": {"HSE06": 2.22, "HISS": 2.36}, "at the valence edge": {"HSE06": 2.18, "HISS": 2.36, "r²SCAN": 2.03}, "at mid-gap": {"HSE06": 1.73, "HISS": 1.8, "r²SCAN": 1.75}, "at the conduction edge": {"HSE06": 1.27, "HISS": 1.21, "r²SCAN": 1.46}}, "against interstitial H, as found at one place 8.3 Å into the Si₀.₇₅Ge₀.₂₅": {"at the valence edge, where HSE06 gives that the charge +1": {"HSE06": 1.01, "r²SCAN": 0.98}, "at mid-gap, where HSE06 gives that the charge +1": {"HSE06": 1.01, "r²SCAN": 0.91}, "at the conduction edge, where HSE06 gives that the charge −1": {"HSE06": 0.11, "r²SCAN": 0.34}}}, "reaction_energy_at_mid-gap_eV": {"exchanging atoms with H₂ molecules": {"HSE06": 0.54, "HISS": 0.46, "r²SCAN": 0.59}}, "effect on the gap of Si₀.₇₅Ge₀.₂₅": {"bare, it has the charge −1 across the gap, as a fixed charge or an ionised acceptor; with the passivant, it is neutral across the gap": ["HSE06", "TASK", "r²SCAN"], "bare, it has a level in the gap that may be shallow, as in HSE06 its carrier is diffuse; with the passivant, it is neutral across the gap": ["HISS"]}, "lowest_held_charges_as_the_Fermi_level_rises_through_that_gap": {"bare": {"HSE06": ["−1"], "HISS": ["0", "−1"], "TASK": ["−1"], "r²SCAN": ["−1"]}, "passivated": {"HSE06": ["0"], "HISS": ["0"], "TASK": ["0"], "r²SCAN": ["0"]}}, "charge_transition_levels_eV": {"bare": {"0/−1": {"HSE06": -0.04, "HISS": 0.02}}, "passivated": {"0/−2": {"HSE06": 1.2, "HISS": 1.49, "TASK": 1.14, "r²SCAN": 0.94}}}, "agreement_of_the_functionals": {"spread_of_the_binding_energy_at_mid-gap": "0.07 eV, or 4% of HSE06's binding energy", "all_give_the_reaction_with_the_elements_one_sign": true}, "bare_at_mid-gap_in_HSE06": [{"charge": "−1", "net_spin_moment_mu_B": 0, "atoms": [{"atom": "In241", "bonds_angstrom": {"Si82": 2.507, "Si107": 2.518, "Si102": 2.52, "Si87": 2.522}, "bond_angles_degrees": [107.3, 108.3, 109.1, 109.1, 111.1, 111.8], "iao_charge": -0.1}], "new_bonds_angstrom": {"Si82–In241": 2.51, "Si87–In241": 2.52, "Si102–In241": 2.52, "Si107–In241": 2.52}, "largest_move_of_a_host_atom_angstrom": {"within 5 Å": 0.17, "beyond": 0.05}, "included_correction_for_periodic_images_eV": 0.05}], "passivated_in_HSE06": [{"charge": "0", "net_spin_moment_mu_B": 0, "atoms": [{"atom": "In241", "bonds_angstrom": {"H242": 1.89, "Si102": 2.485, "Si107": 2.495, "Si87": 2.519}, "bond_angles_degrees": [81.4, 99.3, 113.0, 117.6, 118.2, 118.2], "iao_charge": 0.13}, {"atom": "H242", "bonds_angstrom": {"Si82": 1.496, "In241": 1.89}, "bond_angles_degrees": [143.6], "iao_charge": -0.11}], "new_bonds_angstrom": {"Si82–H242": 1.5, "Si87–In241": 2.52, "Si102–In241": 2.48, "Si107–In241": 2.49, "In241–H242": 1.89}, "largest_move_of_a_host_atom_angstrom": {"within 5 Å": 0.4, "beyond": 0.08}, "included_correction_for_periodic_images_eV": 0.0, "near_atoms_angstrom": {"In241": [0.07, -0.59, 0.74], "H242": [-0.07, 0.59, -0.74], "Si82": [-0.69, 1.86, -1.21], "Si87": [0.62, -2.22, -1.1], "Si107": [1.97, 0.48, 1.94], "Si102": [-2.08, -0.87, 1.95], "Ge78": [1.25, 2.31, -2.48], "Ge72": [-2.53, 0.99, -2.41], "Ge93": [-1.23, 3.44, 0.49], "Si74": [2.39, -1.47, -2.42], "Si95": [3.63, 1.04, 0.41], "Si77": [-1.27, -2.68, -2.39], "Si92": [-3.74, -1.45, 0.42], "Si94": [1.21, -3.92, 0.37], "Si67": [1.78, 0.35, -3.78], "Si88": [3.03, 2.84, -0.96], "Si62": [-1.85, -0.86, -3.77], "Si114": [2.44, -1.42, 3.23], "Si117": [-1.29, -2.65, 3.25]}}, {"charge": "−2", "net_spin_moment_mu_B": 0, "atoms": [{"atom": "In241", "bonds_angstrom": {"Si102": 2.516, "Si82": 2.517, "Si107": 2.524, "Si87": 2.53}, "bond_angles_degrees": [105.9, 108.1, 108.8, 110.5, 111.3, 112.2], "iao_charge": -0.08}, {"atom": "H242", "bonds_angstrom": {"Si95": 1.6}, "iao_charge": -0.2}], "new_bonds_angstrom": {"Si82–In241": 2.52, "Si87–In241": 2.53, "Si95–H242": 1.6, "Si102–In241": 2.52, "Si107–In241": 2.52}, "largest_move_of_a_host_atom_angstrom": {"within 5 Å": 0.41, "beyond": 0.06}, "included_correction_for_periodic_images_eV": 0.17}], "hydrogen's_vibrations_in_r²SCAN": {"charge": "0", "harmonic_modes_of_its_H_with_all_other_atoms_held_per_cm": [308, 687, 2236], "their_zero_point_energy_eV": {"H": 0.2, "D": 0.142}}, "higher_forms_with_the_passivant": {"charge 0": {"r²SCAN": [{"eV_higher": 0.05, "net_spin_moment_mu_B": 0, "new_bonds_angstrom": {"Si82–In241": 2.5, "Si87–H242": 1.5, "Si102–In241": 2.48, "Si107–In241": 2.48, "In241–H242": 1.9}}]}}, "charges_tried_and_not_held_with_the_passivant": {"HSE06": {"−1": "an electron lay in the stack's own empty states, wholly or in part"}, "r²SCAN": {"+2": "a hole lay in the stack's own filled states, wholly or in part", "+1": "a hole lay in the stack's own filled states, wholly or in part", "−1": "an electron lay in the stack's own empty states, wholly or in part"}}, "run_times": ["r²SCAN relaxation in our DFT code, 30 runs (240 to 241 atoms): 38 to 621 s each on 16 vCPUs (AMD EPYC, Intel Xeon).", "search of the defect's forms with the learned potential PET-MAD, 6 runs (240 to 241 atoms): 144 to 454 s each on 16 vCPUs (AMD EPYC, Intel Xeon).", "r²SCAN single point with a search for lower states in our DFT code, 4 runs (240 to 241 atoms): 121 to 580 s each on 16 vCPUs (AMD EPYC, Intel Xeon).", "r²SCAN rough single points on the proposed forms in our DFT code, 20 runs (240 to 241 atoms): 20 to 147 s each on 16 vCPUs (AMD EPYC, AMD EPYC 9755, Intel Xeon, Intel Xeon 6975P-C).", "r²SCAN relaxation in our DFT code, 29 runs (240 to 241 atoms): 9 to 29 s each on one H100.", "relaxations with a learned potential, and not DFT, 12 runs (240 to 241 atoms): 4 to 13 s each on one shared H100.", "r²SCAN single point with a search for lower states in our DFT code, 3 runs (240 to 241 atoms): 12 to 17 s each on one H100.", "HSE06 relaxation in our DFT code, 7 runs (240 to 241 atoms): 14 to 30 s each on one H200.", "HSE06 single point with a search for lower states in our DFT code, 4 runs (240 to 241 atoms): 34 to 51 s each on one H200.", "HSE06 relaxation in our DFT code, 6 runs (240 to 241 atoms): 14 to 69 s each on one H100.", "HSE06 single point with a search for lower states in our DFT code, 4 runs (240 to 241 atoms): 36 to 46 s each on one H100.", "HISS single point with a search for lower states in our DFT code, 4 runs (240 to 241 atoms): 50 to 64 s each on one H100.", "HISS single point with a search for lower states in our DFT code (240 atoms): 59 s on one H200.", "TASK single point with a search for lower states in our DFT code, 4 runs (240 to 241 atoms): 12 to 15 s each on one H100.", "TASK single point with a search for lower states in our DFT code (240 atoms): 140 s on 16 vCPUs (AMD EPYC).", "r²SCAN displacements of hydrogen in our DFT code (241 atoms): 332 s on 16 vCPUs (AMD EPYC 9755)."]}